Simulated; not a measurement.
{"formula": "Sr(NO3)2", "space_group": "Pa-3", "property": "the electronic and static permittivities, Born charges and optical vibrations at Γ", "method": {"name": "the dielectric response, starting from the crystal as relaxed in r²SCAN+rVV10", "program": "our DFT code", "run_in": "r²SCAN+rVV10", "as_run": ["Our DFT code calculated the response to a field by perturbation theory in r²SCAN, and the vibrations at Γ from displacements in r²SCAN+rVV10, for the relaxed crystal."], "by_quantity": ["birefringence: r²SCAN, of the electrons alone, at long wavelengths; in size", "electronic permittivity: r²SCAN", "refractive index: r²SCAN, of the electrons alone, at long wavelengths"], "in_general": "Perturbation theory gives the electronic permittivity and, except in most magnets, the Born charges. Where it can't take the ground state's functional, another stands in. Harmonic vibrations give the ions' part. Against measurements, r²SCAN's electronic permittivity was typically 5% off (HSE06's 2%), at worst 31% high or 66% low, and the top frequency 3%. Across 120 crystals, r²SCAN's static permittivity was typically 4% off below 20, and 21% above. Our DFT code gives the electrons' response and force constants. A repeat uses VASP. Our own scripts take slopes where runs give only forces or Berry phases, impose symmetry and sum rules, find the modes, and apply Gonze and Lee's formulas."}, "notes": ["Our DFT code calculated the response to a field by perturbation theory in r²SCAN, and the vibrations at Γ from displacements in r²SCAN+rVV10, for the relaxed crystal."], "structure": {"cell": {"a": 7.698}, "sites": [["Sr", "4a", 0, 0, 0], ["N", "8c", 0.3421, 0.3421, 0.3421], ["O", "24d", 0.0252, 0.7289, 0.7804]], "relaxed_in": "r²SCAN+rVV10", "starting_structure": "a measured one from the Crystallography Open Database"}, "values": {"electronic_permittivity": "2.51 (in r²SCAN)", "static_permittivity": 5.4, "refractive_index": "1.586 (in r²SCAN)", "birefringence": "0 (in r²SCAN)", "lowest_optical_vibration_at_Γ_in_cm⁻¹": 65, "highest_vibration_at_Γ_without_the_longitudinal_shift_in_cm⁻¹": 1460, "highest_vibration_at_Γ_with_the_longitudinal_shift_in_cm⁻¹": 1480}, "notes_on_the_results": {"notes": ["Electronic permittivity ε∞, with the ions held: 2.51. Well below the gap and above the vibrations, the mean gives a refractive index of 1.586.", "Born charges in e, as means over directions: Sr +2.48 (principal values +2.09, +2.68 and +2.68), N +1.95 (principal values +0.23, +2.81 and +2.81), O −1.06 (principal values −1.86, −0.99 and −0.34).", "Static permittivity, with the ions free and the cell held: 5.37. Of the 2.85 that the ions add to the mean, 1.28 comes from the vibration at 173 cm⁻¹ (kinetic energy 50% O, 38% Sr and 12% N), 0.65 from that at 116 cm⁻¹ (58% O, 30% Sr and 12% N) and 0.41 from that at 121 cm⁻¹ (54% O and 44% Sr). The polar vibrations' mean frequency, weighted by what each adds and taken over inverse squares, is 149 cm⁻¹. That leaves out those under 116 cm⁻¹, which together add only 0.09.", "Optical vibrations at Γ, without the longitudinal shift, run from 65 to 1460 cm⁻¹, and number 105. The lowest one's kinetic energy is 52% O and 39% Sr, and the highest one's 71% N and 29% O. With the field that a long polar wave brings, the highest frequency in any direction is 1480 cm⁻¹."]}, "run_times": {"this_calculation": ["Our DFT code, r²SCAN+rVV10 finite-difference Γ-point phonons with their ground state (36 atoms, 3×3×3 k-mesh): 6.7 min on 16 vCPUs (AMD EPYC).", "Our DFT code, r²SCAN DFPT permittivity and Born charges with their ground state (36 atoms, 3×3×3 k-mesh): 35 s on 16 vCPUs (AMD EPYC).", "Together these used 1.9 vCPU-hours."]}}